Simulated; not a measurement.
{"formula": "AgNi(SO4)F", "space_group": "P-1", "property": "band gap and magnetic moments under pressure", "method": {"name": "r²SCAN+U (U = 2.4 eV on Ni), from cells of slightly less and more volume with the shape and atoms relaxed, at 0 K", "program": "dft", "known_error": "In our tests of r²SCAN on nine mostly stiff crystals without moments, the gap's dE/d ln V was on average 1.0 eV from the measured one and its dE/dP 7 meV per GPa, though a soft crystal's error per GPa can be many times that, and those tests say nothing of a magnet's slopes."}, "notes": ["The remaining notes are on the crystal's structure and ground state.", "In our tests on oxides of divalent Mn or Ni, the gap in r²SCAN with a U was mostly too narrow, by up to 1.8 eV.", "r²SCAN+U can choose the wrong magnetic order, or give one to a crystal that really has none."], "caution": "Some of these results are doubtful; see the notes after them.", "values": {"gap_slope_with_pressure_meV_per_GPa": null, "gap_slope_with_log_volume_eV": null, "least_direct_gap_slope_with_log_volume_eV": null, "log_moment_slope_with_log_volume": null, "hydrostatic_bulk_modulus_GPa": null}, "structure": {"cell": {"a": 5.439, "b": 5.538, "c": 7.182, "alpha": 107.72, "beta": 102.85, "gamma": 104.92}, "sites": [["Ag", "2i", 0.3445, 0.6619, 0.2089], ["Ni", "1a", 0, 0, 0], ["Ni", "1b", 0, 0, 0.5], ["S", "2i", 0.3113, 0.6831, 0.7311], ["O", "2i", 0.1115, 0.6871, 0.8428], ["O", "2i", 0.2445, 0.4072, 0.5788], ["O", "2i", 0.3192, 0.8771, 0.6254], ["O", "2i", 0.4185, 0.2395, 0.1154], ["F", "2i", -0.041, 0.1156, 0.7701]], "relaxed_in": "r²SCAN+U (U = 2.4 eV on Ni)", "starting_structure": "a calculated one from the Open Quantum Materials Database"}, "ground_state": {"method": "r²SCAN+U", "program": "dft", "energy_above_hull_meV_per_atom": 19, "band_gap_eV": 3.39, "magnetic_order": "antiferromagnetic"}, "notes_on_the_results": {"notes": ["Under pressure the structure rearranges, with atoms moving by up to 0.14 Å, so the numbers that follow may be far off, and don't count as results. With 2% less and more volume (steps of 0.02 in ln V), and the shape and atoms relaxed, in the same magnetic order, the pressure changes by +1.08 and −1.03 GPa, which is a bulk modulus of 52.6 GPa. Each 1% of volume changes a by 0.52%, b by 0.08% and c by 0.27%, and the angles too. The r²SCAN+U gap changes by −5 meV when squeezed and by −21 meV when stretched. Those make no single slope. The squeezed side alone gives a dE/d ln V of 0.24 eV and the stretched side −1.05, and neither counts as a result. The least direct gap changes by +16 meV when squeezed and by −36 meV when stretched. Those make no single slope. The squeezed side alone gives a dE/d ln V of −0.81 eV and the stretched side −1.79, and neither counts as a result. The integral of the spin density's size, which is 0.25 μB per atom, changes by +0.03% when squeezed and by −0.03% when stretched, so d ln m/d ln V is −0.01."]}, "run_times": {"this_property": ["r²SCAN+U relaxation in a fixed cell, 11 runs (32 atoms, 120 k-points, spin-polarised): from 91 s (5 steps) to 7.2 min (6 steps) on 16 vCPUs, summing to 48 min.", "r²SCAN+U single point with band energies, 3 runs (32 atoms, 120 k-points, spin-polarised): from 39 s (bands at 50 k-points) to 2.7 min (bands at 78 k-points) on 16 vCPUs, summing to 4.0 min.", "Together these used 14 vCPU-hours."]}}